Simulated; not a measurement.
{"formula": "Sc2VRu3", "space_group": "Cmmm", "property": "electric field gradients and quadrupole couplings", "method": {"name": "r²SCAN", "program": "dft", "known_error": "In our tests on 74 crystals, 83 quadrupole couplings of various elements lay typically 10% from the measured ones, and within 25% four times in five, though small ones can be far off."}, "notes": ["The gradients are for atoms at rest. Vzz is the tensor's principal value of largest size. A coupling is the size of eQVzz/h, for the isotope's tabulated quadrupole moment Q (Stone, IAEA, INDC(NDS)-0833, 2021). A site's number counts its element's sites in the structure's order."], "caution": "Some of these results are doubtful; see the notes after them.", "values": {"sites": {"Sc1": {"Vzz_1e21_V_per_m2": -0.77, "asymmetry": 0.24, "isotope": "45Sc", "quadrupole_coupling_size_MHz": 4.11, "highest_NQR_line_MHz": 0.876}, "Sc2": {"Vzz_1e21_V_per_m2": 0.82, "asymmetry": 0.1, "isotope": "45Sc", "quadrupole_coupling_size_MHz": 4.34, "highest_NQR_line_MHz": 0.929}, "Sc3": {"Vzz_1e21_V_per_m2": 0.39, "asymmetry": 0.72, "isotope": "45Sc", "quadrupole_coupling_size_MHz": 2.07, "highest_NQR_line_MHz": 0.418}, "V": {"Vzz_1e21_V_per_m2": 0.44, "asymmetry": 0.97, "Vzz_axis": "along a", "isotope": "51V", "quadrupole_coupling_size_MHz": 0.552, "highest_NQR_line_MHz": 0.106}, "Ru1": {"Vzz_1e21_V_per_m2": 1.92, "asymmetry": 0.09, "isotope": "101Ru", "quadrupole_coupling_size_MHz": 21.4, "highest_NQR_line_MHz": 6.4}, "Ru2": {"Vzz_1e21_V_per_m2": -1.49, "asymmetry": 0.75, "isotope": "101Ru", "quadrupole_coupling_size_MHz": 16.6, "highest_NQR_line_MHz": 4.57}}}, "structure": {"cell": {"a": 4.402, "b": 13.188, "c": 6.304}, "sites": [["Sc", "2a", 0, 0, 0], ["Sc", "2d", 0, 0, 0.5], ["Sc", "4i", 0, 0.3338, 0], ["V", "4j", 0, 0.3327, 0.5], ["Ru", "4l", 0, 0.5, 0.2636], ["Ru", "8n", 0, 0.1723, 0.2697]], "relaxed_in": "r²SCAN", "starting_structure": "a calculated one from the Alexandria database"}, "ground_state": {"method": "r²SCAN", "program": "dft", "energy_above_hull_meV_per_atom": 0, "magnetic_order": "none"}, "notes_on_the_results": {"notes": ["At V, a coarser mesh of k-points changes the gradient by 7%.", "By Löwdin's projections, V's d orbitals hold 3.75 electrons, and dxy + dx²−y² − (dxz + dyz)/2 − dz² is +0.02, with z along the axis of Vzz. These counts move charge from anions to cations, so they compare only between sites with like neighbours, and to about 0.03 electron. A positive imbalance makes Vzz more positive, but uneven p orbitals, which aren't counted, often outweigh it.", "At Sc1, Sc2, Sc3, Ru1 and Ru2, a coarser mesh of k-points may change the gradient by up to a quarter, or by 0.04 × 10²¹ V/m² where it is small.", "Where the asymmetry is near 1, Vzz's sign and axis say little."]}, "run_times": {"this_property": ["r²SCAN single point with electric field gradients (12 atoms, 1,050 k-points): 20 s on 16 vCPUs (AMD EPYC).", "r²SCAN single point with electric field gradients (12 atoms, 480 k-points): 39 s on 4 vCPUs (AMD EPYC).", "r²SCAN single point (12 atoms, 480 k-points): 55 s on 4 vCPUs (AMD EPYC).", "Together these used 12 vCPU-minutes."]}}